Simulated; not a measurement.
{"film": "amorphous In–Zn oxide (In:Zn = 1:2)", "defect": "two H in an oxygen vacancy", "series": "Pairs of H in oxygen vacancies in amorphous In–Zn oxide (In:Zn = 1:2), from site to site", "method": "Plane-wave PAW DFT in our DFT code, at the one k-point (¼, ¼, ¼) and at the film's own fixed lattice. r²SCAN found the structures, with the middle of a smooth cutoff at 330 eV in the searches and then at 540 eV. HSE06, DD-PBE0 and HISS are single points at those structures, at 510 eV. DD-PBE0 has 1/ε∞ = 0.249 of exact exchange, by the film's calculated ε∞, and HISS is a double range-separated hybrid. An even number of electrons was relaxed without spin, and then tested for a lower magnetic state in r²SCAN, but in the hybrids only at saddles with a narrow gap. \"HSE06, relaxed\" is no single point, but has each structure converged again in HSE06. At each charge DFT relaxed starting structures about the site, and for a full shell that stayed there a learned potential proposed more. The lowest form at the site was taken, which needn't be the lowest in the cell. Where hops were searched, it then settled, step by step, into any lower minimum that it reaches with its electrons kept, either over less than 0.2 eV or, if that minimum is no hop away, by a way no higher than its lowest hop. Values are for the settled form unless they say otherwise. At charge 0 only forms with both H on metals were searched, and others may lie lower. At +2, which was searched less widely, the pair is H₂, or one H on metal with a hydroxyl near it. A formation energy has the Fermi level at the conduction edge, counts O from ½O₂ and H from ½H₂ at rest, and has Kumagai and Oba's correction for a charge's images. A level (q/q′) is the Fermi level at which those charges tie. Levels are counted from the same method's conduction edge in the perfect cell, with its atoms at rest, so a negative one is in the gap and a positive one in the band. That edge is at Γ, from a 2×2×2 mesh. Electrons that spread over more than a quarter of the atoms are the band's, and give no value. Atoms' shares and charges, lengths and harmonic wavenumbers are r²SCAN's. A free energy adds the ideal gas and three modes for each atom that comes or goes, and no other change in the film's vibrations or edges. To see whether the glass itself had relaxed, each full shell's form was undone, with any missing O put back in the best of up to 25 holes. A form one hop away wasn't, and may include such a gain. It's the end of one of the lowest few hops, and others may end lower. In, Ga and Zn count as bonded to O within 2.65, 2.35 and 2.5 Å, and to H within 2.45, 2.2 and 2.25. A bond to O is broken or made if it passes that by 0.15 Å on both sides. Coordinates are in Å from the O, the vacant site, the H or the middle of two H.", "film's_making": "The film is modelled by 7 cubic, periodic and stoichiometric cells of 156 atoms, with no surface and no hydrogen of their own. A learned potential cooled each from a melt, at 10 K/ps from 1,900 to 700 K, at no pressure. 1 more of this film's cells was dropped for beginning to crystallise. r²SCAN relaxed the cells to zero pressure, though a cube keeps a shear stress of about 1 GPa, and aged them: it put a vacancy (neutral, and +2) or a proton at each O, or a hydride beside each metal atom, relaxed, undid that and relaxed again, and kept any form that was over 0.04 eV lower with no O–O or metal–metal bond. A wider search can still find lower ones. A sputtered or ALD film isn't made so, and its structure may differ.", "known_errors": "At 34 sites r²SCAN's search was repeated with twice the effort and another seed. Of their 60 forms, 49 kept their energy within 0.05 eV. Seven came out lower, by up to 0.4 eV (about 30% of r²SCAN's gap), and four higher, by up to 0.75. Forms in five compositions were relaxed again in cells eight times as large, in r²SCAN at the lower cutoff and with no new search. Some bare vacancies then gave their electrons to the band, and fell by 0.4 to 1.5 eV (30% of r²SCAN's gap or more), so the small cell can hold forms that a film wouldn't. They were all three neutral ones whose filled level lay within 0.3 eV of the conduction edge, three of 13 from there to 0.7, and seven of nine at +1 within 0.6, but none of 13 deeper forms. With electrons kept at the defect, 39 levels moved by 0.05 eV (root mean square; 4% of that gap), and 81 formation energies by 0.06, but 20 others, in which more than five atoms move over 0.5 Å, by 0.18 (15%). At the same structures, 16 r²SCAN levels differed in VASP by 0.04 eV, and 40 formation energies by 0.07 (root mean squares; 3 and 5% of the gap). From each method's conduction edge, 29 levels lay on average 0.57 eV higher in r²SCAN than in the RPA with G₀W₀'s edge, and 0.40 higher in HSE06 (19 and 14% of G₀W₀'s gap). DD-PBE0's and HISS's differed from the RPA's by 2 and 5% of it (root mean squares), though their gaps are 17% wider.", "lab_check": "We found no measured thermodynamic level or formation energy of this defect in an amorphous film, so those and their trends with composition are unchecked. HSE06's gap of amorphous InGaZnO₄ is 21% under measured ones, and DD-PBE0's and HISS's are 8 to 9% over.", "cell": {"atoms": "In24 Zn48 O84", "side_Å": 12.48, "film's_density_g/cm³": 6.17}, "site": "cell 4, site 146 (In2Zn), an O that was chosen at random, apart from its cell's others", "that_O_in_the_perfect_film": {"its_metals_(and_how_many_O_each_has)": "Zn at 1.88 Å (4 O), In at 2.03 Å (5 O), In at 2.05 Å (5 O)", "Bader_charge_e": -1.28, "electron's_potential_energy_over_the_mean_at_O_eV": -0.01, "atoms_within_3.5_Å_xyz": "O 0.00 0.00 0.00; Zn 1.03 1.29 0.90; In -1.65 0.83 -0.84; In 0.26 -1.97 0.49; O 2.27 1.81 -0.53; O -1.54 -2.46 -0.55; O 2.42 -1.74 0.01; O -0.49 2.00 -2.31; O -3.09 -0.13 0.65; O 1.78 0.67 2.59; In 3.08 -0.05 -1.05; O 0.35 -1.95 2.65; O 0.50 3.03 1.59; O -2.48 -0.25 -2.42"}, "cell's_gap_eV": {"r²SCAN": 0.91, "HSE06": 2.02, "DD-PBE0": 2.7, "HISS": 2.91, "HSE06, relaxed": 2.09}, "calculated_static_permittivity_in_the_correction": 14.1, "charges": [{"charge": "+2", "starting_structures": "31, of which 3 went to another place or bonding", "hydrogen_is": "one H on metal and a hydroxyl", "hydrogen": [{"nearest_O_Å": 2.614, "its_metals": "Zn at 1.65 Å (3 O), In at 2.00 Å (5 O), In at 2.17 Å (4 O)", "other_H_Å": 2.94, "Bader_charge_e": -0.47}, {"nearest_O_Å": 0.987, "next_O_Å": 1.78, "between_those_O_Å": 2.76, "nearest_O's_metals": "Zn at 2.00 Å (5 O), In at 2.15 Å (5 O)", "other_H_Å": 2.94, "Bader_charge_e": 0.6}], "from_the_chosen_site_Å": 1.16, "film's_change": {"furthest_move": "Zn by 1.04 Å", "move_over_0.5_Å": "2 Zn and 2 O", "bonds_broken": "2 Zn–O", "bonds_made": "1 In–O and 2 Zn–O"}, "atoms_within_3.5_Å_xyz": "H -0.30 -0.45 1.37; H 0.30 0.45 -1.37; O -0.60 0.84 -1.27; In -1.88 -0.10 0.18; Zn 0.81 0.68 1.81; O 2.18 1.24 0.57; O 1.93 -0.11 -1.78; O -1.58 -2.50 0.38; In 2.96 -0.67 -0.01; In 0.11 -2.57 1.60; Zn -1.59 0.07 -2.83; Zn 2.39 1.75 -1.38; O -2.63 1.84 0.73; O -2.75 -0.96 -1.55; O 2.16 -2.29 1.06; Zn 1.48 -1.89 -2.38; O -0.44 -1.88 -2.81", "H's_wavenumbers_cm⁻¹": [3273, 1536, 1007, 958, 908, 491], "formation_energy_eV": {"r²SCAN": 1.75, "HSE06": 1.88, "DD-PBE0": 2.49, "HISS": 2.7, "HSE06, relaxed": 2.0}, "of_which_the_images'_correction_in_r²SCAN_eV": 0.34, "to_add_for_a_free_energy_eV": {"for its O, against 0.2 bar of O₂": {"100 °C": -0.38}, "for its H, against 0.05 bar of H₂": {"100 °C": 0.74}, "note": "Those two gases can't be in equilibrium together. In H₂, water sets a far lower potential for O, which wasn't calculated."}}, {"charge": "+1", "starting_structures": "2, of which 1 trapped their charge elsewhere in the film and 1 gave electrons to the conduction band", "no_form": "r²SCAN found none here, and the hybrids weren't tried."}, {"charge": "0", "starting_structures": "39", "hydrogen_is": "two H on metals", "hydrogen": [{"nearest_O_Å": 2.718, "its_metals": "Zn at 1.68 Å (3 O), In at 1.86 Å (4 O)", "other_H_Å": 2.839, "Bader_charge_e": -0.44}, {"nearest_O_Å": 2.563, "its_metals": "Zn at 1.66 Å (4 O), In at 1.84 Å (4 O)", "other_H_Å": 2.839, "Bader_charge_e": -0.42}], "from_the_chosen_site_Å": 1.01, "film's_change": {"furthest_move": "O by 1.44 Å", "move_over_0.5_Å": "3 O and 1 Zn", "bonds_broken": "2 In–O and 3 Zn–O", "bonds_made": "1 In–O and 2 Zn–O"}, "atoms_within_3.5_Å_xyz": "H -0.78 0.30 1.15; H 0.78 -0.30 -1.15; Zn 0.37 1.45 1.56; In 2.33 -0.15 -0.17; In -2.22 0.83 0.09; O 1.56 1.82 0.06; O 1.69 -1.77 0.99; O -1.09 2.00 -1.40; In -0.34 -2.18 1.52; O -2.04 -1.96 0.33; Zn 0.90 2.05 -1.87; Zn 1.03 -1.08 -2.59; O -0.83 -1.53 -2.93; O 1.09 0.69 3.18; O -3.06 -0.13 -1.59", "H's_wavenumbers_cm⁻¹": [1611, 1529, 1112, 1020, 631, 490], "formation_energy_eV": {"r²SCAN": 3.57, "HSE06": 3.52, "DD-PBE0": 3.52, "HISS": 3.8, "HSE06, relaxed": 3.54}, "a_lower_form_one_hop_away": {"hop": "from two H on metals to one H on metal and a hydroxyl", "barrier_in_r²SCAN_eV": 0.99, "formation_energy_eV": {"r²SCAN": 3.46, "HSE06": 3.38, "DD-PBE0": 3.4, "HISS": 3.83, "HSE06, relaxed": 3.39}}, "to_add_for_a_free_energy_eV": {"for its O, against 0.2 bar of O₂": {"100 °C": -0.38}, "for its H, against 0.05 bar of H₂": {"100 °C": 0.63}, "note": "Those two gases can't be in equilibrium together. In H₂, water sets a far lower potential for O, which wasn't calculated."}}], "level_(+2/0)_from_the_conduction_edge_eV": {"r²SCAN": 0.91, "HSE06": 0.82, "DD-PBE0": 0.52, "HISS": 0.55, "HSE06, relaxed": 0.77}, "that_level_with_the_lower_forms_one_hop_away_eV": {"r²SCAN": 0.85, "HSE06": 0.75, "DD-PBE0": 0.46, "HISS": 0.56, "HSE06, relaxed": 0.69}, "stable_charge_at_the_conduction_edge,_before_any_hop": {"r²SCAN": "+2", "HSE06": "+2", "DD-PBE0": "+2", "HISS": "+2", "HSE06, relaxed": "+2"}, "those_methods_agree_on_it": true, "formation_energy_of_this_site's_vacancy_with_no_H,_before_any_settling_elsewhere,_by_charge_eV": {"+2": {"r²SCAN": 3.68, "HSE06": 3.87, "DD-PBE0": 4.48, "HISS": 4.87, "HSE06, relaxed": 3.96}, "0": {"r²SCAN": 3.03, "HSE06": 2.81, "DD-PBE0": 2.83, "HISS": 3.22, "HSE06, relaxed": 2.82}}, "energy_of_filling_it_from_H₂,_for_each_H,_with_electrons_at_the_conduction_edge_eV": {"from charge 0 to 0": {"r²SCAN": 0.27, "HSE06": 0.35, "DD-PBE0": 0.35, "HISS": 0.29, "HSE06, relaxed": 0.36}, "from charge +2 to 0": {"r²SCAN": -0.05, "HSE06": -0.17, "DD-PBE0": -0.48, "HISS": -0.53, "HSE06, relaxed": -0.21}}, "note_on_the_runs": "A run of rough relaxations has up to four, with the time of all and the steps of the longest.", "run_times": ["rough r²SCAN relaxations of a search, in our DFT code, 35 runs (156 to 157 atoms): 83 to 2,841 s each on 4 vCPUs (AMD EPYC, Intel Xeon).", "relaxations with a learned potential, and not DFT, 2 runs (157 atoms): 6 to 7 s each on one shared H100.", "r²SCAN relaxation and single point, in our DFT code, 2 runs (157 atoms): 140 to 149 s each on 8 vCPUs (AMD EPYC).", "single points in HSE06, DD-PBE0, HISS, with the search for lower states, in our DFT code, 2 runs (157 atoms): 38 to 39 s each on one H100.", "HSE06 relaxation and single point, in our DFT code, 2 runs (157 atoms): 22 to 26 s each on one H100.", "r²SCAN force constants by finite differences, in our DFT code, 3 runs (156 to 157 atoms): 181 to 1,344 s each on 8 vCPUs (AMD EPYC, Intel Xeon).", "the molecule O₂ in each method, in our DFT code (2 atoms): 65 s on one H200.", "the molecule H₂ in each method, in our DFT code (2 atoms): 80 s on one H200.", "rough r²SCAN relaxations of a search, in our DFT code (156 atoms): 7 s on one H200.", "r²SCAN relaxation and single point, in our DFT code (156 atoms): 18 s on one H200.", "single points in HSE06, DD-PBE0, HISS, with the search for lower states, in our DFT code (156 atoms): 35 s on one H200.", "HSE06 relaxation and single point, in our DFT code (156 atoms): 27 s on one H200.", "single points in r²SCAN, HSE06, DD-PBE0, HISS, with the search for lower states, in our DFT code (156 atoms): 111 s on one H200.", "single points in HSE06, with the search for lower states, in our DFT code (156 atoms): 34 s on one H200."]}